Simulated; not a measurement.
{"formula": "Li2MgUS4", "space_group": "P2/m", "property": "band gap", "method": {"name": "HSE06, without phonons or spin–orbit coupling", "program": "dft", "known_error": "We have no test on such magnets, and in our tests on four magnetic dioxides of actinides HSE06 missed the measured gap by 0.3 eV on average."}, "notes": ["The least direct gap is taken within one spin.", "HSE06 with spin–orbit coupling isn't set up here for magnets.", "Spin–orbit coupling, which is left out, splits a partly filled f shell, and may change this gap markedly.", "Coordinates of k are in the reciprocal axes of the conventional cell.", "The remaining notes are on the crystal's structure and ground state.", "A partly filled 5f shell has several states in r²SCAN, and a calculation can end in one that is up to 0.1 eV per atom above the lowest, with another gap and another ranking of the magnetic orders.", "The ground state's moments on uranium are the spins alone, without the orbital moments that spin–orbit coupling brings. The real moments on uranium, and their order, may be quite different, or they may vanish.", "r²SCAN puts the filled 5f levels of uranium too high and the empty ones too low, so the real gap may be much wider than r²SCAN's.", "r²SCAN can choose the wrong magnetic order, or give one to a crystal that really has none."], "caution": "The crystal's structure or ground state is in some doubt; see the notes after the results.", "structure": {"cell": {"a": 6.503, "b": 3.884, "c": 6.504, "beta": 108.99}, "sites": [["Li", "1a", 0, 0, 0], ["Li", "1e", 0.5, 0.5, 0], ["Mg", "1f", 0, 0.5, 0.5], ["U", "1g", 0.5, 0, 0.5], ["S", "2m", 0.2406, 0, 0.7396], ["S", "2n", 0.2451, 0.5, 0.2481]], "relaxed_in": "r²SCAN", "starting_structure": "a calculated one from the Alexandria database"}, "values": {"band_gap_eV": 2.13, "gap_type": "indirect", "valence_top_at": "zone-boundary point k = (0, 0, 0.5)", "conduction_bottom_at": "Γ", "least_direct_gap_eV": 2.21, "least_direct_gap_at": "Γ", "band_gap_with_spin_orbit_eV": null}, "ground_state": {"method": "r²SCAN", "program": "dft", "energy_above_hull_meV_per_atom": 15, "band_gap_eV": 0.38, "magnetic_order": "ferromagnetic", "kind_of_order_is_decided_in_this_method": false}, "notes_on_the_results": {"notes": ["Both edges belong to the majority spin.", "The remaining notes are on the crystal's structure and ground state.", "The magnetic order is undecided, since the lowest states are too close to rank with confidence.", "The gap depends on the order: in r²SCAN and on the same k-points, another state, with opposed spins and no net moment, has a gap that is 0.15 eV wider.", "The magnetic order is in doubt, since the runs that ranked the orders may have filled the orbitals differently."]}, "run_times": {"this_property": ["HSE06 single point with band energies, with its SCF unconverged, 2 runs (8 atoms, 48 k-points, bands at 6 k-points, spin-polarised): 16 to 28 s each on 16 vCPUs (AMD EPYC).", "PBEsol+U single point, 3 runs (8 atoms, 16 k-points, spin-polarised): 6 to 30 s each on 4 vCPUs (Intel Xeon), summing to 49 s.", "PBEsol+U search for the lowest filling of the orbitals (8 atoms, 16 k-points, spin-polarised, light settings): 2.1 min on 4 vCPUs (Intel Xeon).", "HSE06 single point with band energies (8 atoms, 48 k-points, bands at 6 k-points, spin-polarised): 9.1 min on 16 vCPUs (AMD EPYC).", "Together these used 2.8 vCPU-hours."]}}